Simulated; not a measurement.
{"formula": "Ba2Si5N8", "space_group": "Pmn2_1", "property": "point defect", "of": {"defect": "Ba vacancy", "site": ["Ba", "2a", 0, 0.1201, 0]}, "method": {"name": "HSE06 supercell at one k-point, with the atoms held where r²SCAN left them after a search in PBEsol, and corrected for its size", "program": "VASP 6.6.1, with our DFT code for the band gap and the permittivities, and pydefect 0.10.1 for the correction", "known_error": "This sort of defect wasn't checked systematically, but donors' levels deeper than 0.1 eV were 0.3 eV from measured ones on average, and anion vacancies' 0.5 eV; it binds localised holes less deeply than our study in r²SCAN, by up to 2 eV in the widest gaps."}, "notes": ["At a charge of 0 or above, the vacancy's holes can bond the anions around it in many ways. So further starting structures brought those anions together, or moved one towards the empty site. The most promising new structures, if any, were also relaxed in r²SCAN, and count where it finds them clearly lower. A still lower one isn't ruled out.", "Only the nearest neighbours are listed, so longer bonds may be left out.", "The remaining notes are on the crystal's structure and ground state.", "The gap in r²SCAN is typically 20 to 30% too narrow, by our tests."], "caution": "Some of these results are doubtful; see the notes after them.", "values": {"host_band_gap_eV": 4.13, "stable_charges": null, "transition_levels": [{"charges": "+2/0", "above_valence_band_eV": null, "below_conduction_band_eV": null}, {"charges": "0/-1", "above_valence_band_eV": 0.45, "below_conduction_band_eV": 3.68}, {"charges": "-1/-2", "above_valence_band_eV": 0.92, "below_conduction_band_eV": 3.21}]}, "structure": {"cell": {"a": 5.784, "b": 6.968, "c": 9.387}, "sites": [["Ba", "2a", 0, 0.1201, 0], ["Ba", "2a", 0, 0.1442, 0.3676], ["Si", "2a", 0, 0.5804, 0.9072], ["Si", "2a", 0, 0.6001, 0.4712], ["Si", "2a", 0, 0.9475, 0.6903], ["Si", "4b", 0.2493, 0.6639, 0.1887], ["N", "2a", 0, 0.4235, 0.6031], ["N", "2a", 0, 0.5818, 0.0973], ["N", "2a", 0, 0.8014, 0.8386], ["N", "2a", 0, 0.8242, 0.5327], ["N", "4b", 0.2383, 0.0947, 0.6982], ["N", "4b", 0.2469, 0.554, 0.3611]], "relaxed_in": "r²SCAN", "starting_structure": "a calculated one from the Materials Project"}, "ground_state": {"method": "r²SCAN", "program": "our DFT code", "energy_above_hull_meV_per_atom": 0, "magnetic_order": "none"}, "notes_on_the_results": {"notes": ["Charges from +2 to −2 were calculated, in a supercell of 120 atoms whose images lie 11.7 Å apart. There, at one mean-value k-point, away from Γ, VASP relaxed 36 defect structures with PBEsol, and then, with r²SCAN, the best at each charge that the defect held. A relaxation stops, often at its first step in the second functional, once it is predicted to gain under 4 meV more in the first or 8 meV in the second, and that gain is counted. One that runs out of steps may have up to 50 meV left. The size correction (after Kumagai and Oba) uses a static permittivity of 10.2 to 12.2 by axis. Of two sites it is on the one that is lowest at a charge of −2, by 0.05 eV in PBEsol. Its other charges were started only there, and on another site its levels may differ.", "VASP then ran HSE06 on four of the defect's structures and on the perfect cell, with the atoms held. Those are the states that were stable in r²SCAN or might become so, and the hybrid hasn't tested any other charge. The valence-band top is the perfect cell's highest level, moved by r²SCAN's step from its k-point to the true top, and the gap of 4.1 eV is HSE06's by our DFT code.", "As the Fermi level rises through the gap, the defect's charge seems to go from +2 to 0, then −1, then −2. (+2/0) isn't settled: at a charge of +1, its electron might trap itself in so polar a crystal, and no distortion that would trap it was calculated. Whatever that state's energy, the charges +2 and 0 cross 0.39 eV above the valence-band top and 3.73 eV below the conduction-band bottom. The charge of 0 may not be stable at all, since the state at a charge of +1 may lie lower. (0/−1) lies 0.45 eV above the valence-band top and 3.68 eV below the conduction-band bottom. (−1/−2) lies 0.92 eV above the valence-band top and 3.21 eV below the conduction-band bottom.", "Counting from the valence-band top, the study from r²SCAN's energies, in the same gap, has (+2/−1) unsettled at 0.35 eV; (−1/−2) at 1.20 eV. That study's energy at a charge of −1 isn't plain r²SCAN's, whose self-interaction tends to spread a carrier. The trapped hole's energy is taken from its orbital, as calculated in the same structure without that carrier.", "At a charge of −2, its 9 nearest N (at first 2.69 to 3.16 Å away) move about 0.1 Å outwards, and its nearest Si (at first 3.15 Å away) moves by under 0.05 Å on average. At a charge of −1, with one unpaired electron and 84% of the atoms' spin on two N, its 9 nearest N (at first 2.69 to 3.16 Å away) move about 0.1 Å outwards, and its nearest Si (at first 3.15 Å away) moves about 0.05 Å inwards. At a charge of 0, its 9 nearest N (at first 2.69 to 3.16 Å away) move about 0.05 Å outwards, and its nearest Si (at first 3.15 Å away) moves about 0.1 Å outwards, and two N have formed a bond of 1.65 Å. At a charge of +2, one Ba atom nearby moves 1.1 Å, to lie between two empty sites, and then has 8 N at 2.75 to 3.31 Å and 3 Si at 3.26 to 3.34 Å, and two N have formed a bond of 1.26 Å.", "At a charge of +2, HSE06 leaves a force of 0.8 eV/Å, net of any in the perfect cell, on an atom, so that state might gain up to some tenths of an eV by relaxing. With self-interaction taken out, the study in r²SCAN traps a hole 1.20 eV from the valence-band top, at a charge of −1. Methods can differ by half an eV or more on such a carrier, even on one structure.", "HSE06 often makes so wide a gap too narrow, by a few tenths of an eV or, in the widest, by over 2 eV, so levels may lie further from one edge or both than is given, and one just inside the true gap may be missed."]}, "run_times": {"this_property": ["Our DFT code, r²SCAN single point (30 atoms, 24 k-points): 14 s on 4 vCPUs (AMD EPYC).", "Our DFT code, HSE06 single point with band energies (30 atoms, 18 k-points, bands at 2 k-points): 1.9 min on 16 vCPUs (AMD EPYC).", "Our DFT code, r²SCAN single point with band energies (30 atoms, 75 k-points, bands at 4 k-points): 9 s on 16 vCPUs (AMD EPYC).", "Our DFT code, r²SCAN DFPT Γ-point phonons, permittivity and Born charges with their ground state (30 atoms, 24 k-points, further k-points of its own for the field's response): 82 s on 16 vCPUs (AMD EPYC).", "pydefect, finite-size charge corrections, 37 runs: 2 to 10 s each on 4 vCPUs (AMD EPYC), summing to 2.2 min.", "Its runs, timed or not, include those on the perfect crystal, and the semilocal search for the defect's structures."]}}